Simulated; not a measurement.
{"formula": "K2NaFeF6", "space_group": "Fm-3m", "property": "infrared spectrum", "method": {"name": "r²SCAN+U (U = 2.5 eV on Fe), from the harmonic vibrations at Γ and the Born charges, with those charges from Berry phases, and with the electronic permittivity in HSE06", "program": "dft", "known_error": "In our tests of r²SCAN on 200 measured infrared and Raman lines of 41 crystals, half of the frequencies were within 1.6% and nine in ten within 7%, soft ones worst, but no intensity was compared with a measurement; none of those tests was on a magnet."}, "notes": ["In our tests HSE06's electronic permittivity was 5% below the measured one in MnO, and 7 to 25% below PBEsol+U's in four oxides.", "By symmetry, the optical modes are A1g + Eg + 2T2g, seen in Raman spectra alone; 4T1u, seen in infrared spectra alone; and T1g + T2u, seen in neither.", "Only a few kinds of bond are examined in naming a mode's motion, so it may also stretch others.", "The magnetic order has less symmetry than the atoms, and the modes are averaged over its domains, so any splitting that it causes is left out.", "The lines are at their harmonic, transverse frequencies, and a negative one is imaginary. Stability away from Γ wasn't calculated. Intensities are areas, averaged over directions and for a mole of the formula as it's written. A relative one has the largest as 100, and is null where symmetry forbids the line. Only the main shares of the kinetic energy are given.", "The remaining notes are on the crystal's structure and ground state.", "In our tests on five chlorides and bromides, the gap in r²SCAN with a U was up to 1.5 eV too narrow. We have tested no fluoride, whose gap may be several eV too narrow.", "r²SCAN+U can choose the wrong magnetic order, or give one to a crystal that really has none."], "caution": "Some of these results are doubtful; see the notes after them.", "values": {"infrared_active_lines": 4, "strongest_line_cm-1": null, "as_calculated_for_the_unstable_structure": {"strongest_line_cm-1": 494, "its_intensity_km_per_mol": 1131, "total_intensity_km_per_mol": 2049, "highest_polar_longitudinal_frequency_cm-1": 569, "lines": [{"frequency_cm-1": -38, "symmetry": "T1g", "relative_intensity": null, "raman_active": false, "kinetic_energy": "F 100%", "motion": "turns FeF₆ groups"}, {"frequency_cm-1": 105, "symmetry": "T1u", "relative_intensity": 38, "raman_active": false, "kinetic_energy": "K 70%, F 24%"}, {"frequency_cm-1": 108, "symmetry": "T2g", "relative_intensity": null, "raman_active": true, "kinetic_energy": "K 99%"}, {"frequency_cm-1": 146, "symmetry": "T2u", "relative_intensity": null, "raman_active": false, "kinetic_energy": "F 100%", "motion": "bends FeF₆ groups"}, {"frequency_cm-1": 226, "symmetry": "T1u", "relative_intensity": 42, "raman_active": false, "kinetic_energy": "Na 47%, F 43%"}, {"frequency_cm-1": 253, "symmetry": "T2g", "relative_intensity": null, "raman_active": true, "kinetic_energy": "F 99%", "motion": "bends FeF₆ groups"}, {"frequency_cm-1": 293, "symmetry": "T1u", "relative_intensity": 2, "raman_active": false, "kinetic_energy": "Na 43%, Fe 38%, F 19%"}, {"frequency_cm-1": 402, "symmetry": "Eg", "relative_intensity": null, "raman_active": true, "kinetic_energy": "F 100%", "motion": "stretches Fe–F antisymmetrically"}, {"frequency_cm-1": 494, "symmetry": "T1u", "relative_intensity": 100, "raman_active": false, "kinetic_energy": "F 71%, Fe 28%", "motion": "stretches Fe–F antisymmetrically"}, {"frequency_cm-1": 549, "symmetry": "A1g", "relative_intensity": null, "raman_active": true, "kinetic_energy": "F 100%", "motion": "stretches Fe–F symmetrically"}]}}, "structure": {"cell": {"a": 8.293}, "sites": [["K", "8c", 0.25, 0.25, 0.25], ["Na", "4a", 0, 0, 0], ["Fe", "4b", 0.5, 0.5, 0.5], ["F", "24e", 0.2666, 0, 0]], "relaxed_in": "r²SCAN+U (U = 2.5 eV on Fe)", "starting_structure": "a calculated one from the Materials Project"}, "ground_state": {"method": "r²SCAN+U", "program": "dft", "energy_above_hull_meV_per_atom": 0, "magnetic_order": "antiferromagnetic"}, "notes_on_the_results": {"notes": ["No line or strength counts as a value, since the structure is unstable.", "The Born charges, as means over directions and each element's atoms, are 1.17 for K, 1.15 for Na, 3.03 for Fe and −1.09 for F. A line's dipole needn't follow from the mean Born charges, since their principal values run from −1.55 to −0.85 for F. A flat surface's strongest phonon polariton, at which the permittivity is −1, lies at 543 cm⁻¹.", "An imaginary frequency means that in r²SCAN+U the crystal would distort along that vibration. Moving the atoms along the vibration at 38i cm⁻¹ would lower the space group to I4/m, R-3 or C2/m, or further, depending on how its components are combined."]}, "run_times": {"this_property": ["r²SCAN+U finite-difference Γ-point phonons with their ground state (20 atoms, 36 k-points, spin-polarised): 58 s on 16 vCPUs (AMD EPYC).", "r²SCAN+U single point with Berry-phase polarisation, 10 runs (20 atoms, 48 k-points, spin-polarised): 20 to 63 s each on 4 vCPUs, summing to 7.8 min.", "r²SCAN+U single point with Berry-phase polarisation, 3 runs (20 atoms, 48 k-points, spin-polarised): 9 to 18 s each on 16 vCPUs, summing to 39 s.", "HSE06 single point (20 atoms, 8 k-points, spin-polarised): 12 s on 16 vCPUs (AMD EPYC).", "HSE06 DFPT permittivity and Born charges with their ground state (20 atoms, 8 k-points, further k-points of its own for the field's response, spin-polarised): 3.0 min on 16 vCPUs (Intel Xeon).", "Together these used 1.8 vCPU-hours."]}}